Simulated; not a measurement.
{"formula": "Ti2O3", "space_group": "R-3c", "property": "the elastic constants, and the bulk, shear and Young's moduli, in a hybrid", "method": {"name": "small strains in a hybrid, starting from the crystal as relaxed in HSEsol", "program": "dft", "run_in": "HSEsol", "as_run": ["The DFT code strained the relaxed crystal in HSEsol. Its stresses aren't corrected for its coarse k-mesh, since r²SCAN may not hold this insulator's state."], "in_general": "The crystal is strained slightly along each independent direction, in the hybrid that relaxed it and its own magnetic order. Each cell's atoms are relaxed on a coarse k-mesh, and r²SCAN's change of stress on a fine one corrects for that, except in a magnetic or correlated insulator, or where a strain nearly closes r²SCAN's gap. The moduli are Hill's means at 0 K. The DFT code relaxes the crystal and each strained cell's atoms, and gives the stresses. Our own scripts combine them and fit the constants."}, "caution": "Some of these results are doubtful; see the notes after them.", "structure": {"cell": {"a": 5.135, "c": 13.427}, "sites": [["Ti", "12c", 0, 0, 0.1548], ["O", "18e", 0.3121, 0, 0.25]], "relaxed_in": "HSEsol", "starting_structure": "a measured one from the Crystallography Open Database"}, "values": {"bulk_modulus_in_GPa": 211, "shear_modulus_in_GPa": 96, "Young's_modulus_in_GPa": 251}, "notes_on_the_results": {"notes": ["The DFT code strained the relaxed crystal in HSEsol. Its stresses aren't corrected for its coarse k-mesh, since r²SCAN may not hold this insulator's state.", "Elastic constants in GPa (atoms relaxed under strains of about 1%, x along a and y in the plane of a and b, averaged over magnetic domains): C₁₁ = 350, C₁₂ = 139, C₁₃ = 152, C₃₃ = 310, C₄₄ = 94.9, C₁₄ = −3.7.", "A polycrystal, by Hill's mean: bulk modulus 211 GPa, shear modulus 96.4 GPa, Young's modulus 251 GPa, Poisson's ratio 0.30."]}, "run_times": {"this_calculation": ["HSEsol relaxation in a fixed cell for the elastic constants, 9 runs (20 atoms, 75 k-points, spin-polarised): from 25 min to 94 min (both of those: 6 steps) on 16 vCPUs, summing to 7.0 h."]}}